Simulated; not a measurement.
{"formula": "GeSi", "space_group": "F-43m", "property": "point defect", "of": {"defect": "Ce on Si's site"}, "method": {"name": "HSE06 supercell at one k-point, with the atoms relaxed from where r²SCAN left them after a search in PBEsol, and corrected for its size, with r²SCAN's changes of energy in a larger supercell of 128 atoms", "program": "VASP 6.6.1, with our DFT code for the band gap and the permittivities, and pydefect 0.10.1 for the correction", "known_error": "Levels of a 4f shell weren't checked against measurement, but in r²SCAN Eu's lay 1.1 and 2.9 eV nearer the valence band, in two crystals, than an empirical model of spectra puts them; those tests had no larger supercell and no relaxation in the hybrid. This method failed a later check on impurities of many sorts, though it would have passed without the cases in Ge. It missed 11 of 52 measured levels, and we allowed at most a fifth. With each missed one put at a band edge, it was off by 17% of the gap on average, and a guess of mid-gap by 24%. That leaves out 54 more, which it hadn't settled or hadn't been run for. Of the 33 in hosts other than Ge it missed 2, and was off by 9%, against that guess's 24%."}, "notes": ["Where Ce has a partly filled d or f shell, its levels are less sure, since its starting structures and spins come from semilocal functionals, and a hybrid too can misplace such a shell. Spin–orbit coupling is left out, though it is strong in the f shell of Ce.", "Each charge's spin was chosen at a k-point that splits degenerate levels, and in PBEsol unless another came close there, so a higher one may be the true one. An electron that might trap itself beside it wasn't sought. Only the nearest neighbours are listed, so longer bonds may be left out."], "caution": "Some of these results are doubtful; see the notes after them.", "structure": {"cell": {"a": 5.545}, "sites": [["Ge", "4a", 0, 0, 0], ["Si", "4c", 0.25, 0.25, 0.25]], "relaxed_in": "r²SCAN", "starting_structure": "a calculated one from the Materials Project"}, "values": {"host_band_gap_eV": 1.1, "further_charges_may_be_stable": true}, "ground_state": {"method": "r²SCAN", "program": "our DFT code", "energy_above_hull_meV_per_atom": 13, "magnetic_order": "none"}, "notes_on_the_results": {"notes": ["Charges from +2 to −4 were calculated, in a supercell of 54 atoms whose images lie 11.8 Å apart. There, at one mean-value k-point, away from Γ, VASP relaxed 32 defect structures with PBEsol, and then, with r²SCAN, the best at each charge that the defect held. A relaxation stops, often at its first step in the second functional, once it is predicted to gain under 4 meV more in the first or 8 meV in the second, and that gain is counted. One that runs out of steps may have up to 50 meV left. The size correction (after Kumagai and Oba) uses a static permittivity of 13.0.", "VASP then relaxed the perfect cell and seven of the defect's structures in HSE06, on the same lattice. The perfect cell's atoms hardly moved. The valence-band top is the perfect cell's highest level, moved by r²SCAN's step from its k-point to the true top, and the gap of 1.1 eV is HSE06's by our DFT code.", "With r²SCAN, VASP also relaxed the states that are stable or nearly so in a larger supercell, of 128 atoms whose images lie 15.7 Å apart, and corrected them likewise. That changed their energies by +0.38 eV at +2, +0.48 eV at +1, +0.40 eV at 0, +0.27 eV at −1 and +0.21 eV at −2. HSE06 wasn't run in that cell, and its energies at those charges are given the same changes. A still larger cell might move a level by up to as much again, either way.", "As the Fermi level rises through the gap, the defect's charge goes from +1 to −1. (+1/−1) lies 0.72 eV above the valence-band top and 0.38 eV below the conduction-band bottom. It takes more than one electron at once, but there the charge 0 lies 0.03 eV higher, so near that a negative U isn't shown.", "Counting from the valence-band top, the study from r²SCAN's energies, in the same gap, has (+1/0) at 0.61 eV; (0/−1) at 0.65 eV.", "At a charge of −1, with one unpaired electron and 97% of the atoms' spin on one Ce, it has 4 Ge at 2.79 to 2.95 Å and 2 Si at 3.14 Å, where Si had 4 Ge at 2.40 Å, and lies 1.1 Å off the site, and one Ge atom has moved 1.6 Å away from the defect's site, and two Ge have formed a bond of 2.79 Å. At a charge of +1, with one unpaired electron and 97% of the atoms' spin on one Ce, it has 4 Ge at 2.75 to 2.98 Å and 4 Si at 3.28 to 3.35 Å, where Si had 4 Ge at 2.40 Å, and lies 1.2 Å off the site, and one Ge atom has moved 0.9 Å away from the defect's site.", "In HSE06 some of the charge is in a band at a charge of −4, so that state is left out.", "The defect's own relaxation in HSE06 gained 0.02 eV at +2, 0.02 eV at +1, 0.01 eV at 0, 0.01 eV at −1, 0.01 eV at −2 and 0.02 eV at −3.", "The following capture's numbers are only for information, and aren't settled, since one of its two states isn't counted as stable. At a charge of −1 the defect can capture a hole from the valence-band top, which frees 0.69 eV. The atoms then move, by 4.8 amu^½ Å in mass-weighted distance, and give 0.24 eV to phonons, so the emission peaks at 0.45 eV. By the forces that set off that motion, the phonons' mean energy is 19 meV, and so the Huang–Rhys factor is 12. That makes the band 0.16 eV wide at half its height in the cold, and 0.27 eV at 300 K. The two states' parabolas cross 0.22 eV up, which is the classical barrier to capture without light. Any error in HSE06's gap passes into these energies. This capture is at the level (0/−1), 0.69 eV above the valence-band top and 0.41 eV below the conduction-band bottom. That isn't among the levels above, since the state at a charge of 0 misses being stable by 0.03 eV where it comes nearest. In that state, with two unpaired electrons and 68% of the atoms' spin on one Ce, it has 4 Ge at 2.77 to 2.97 Å and 2 Si at 3.19 Å, where Si had 4 Ge at 2.40 Å, and lies 1.2 Å off the site, and one Ge atom has moved 1.3 Å away from the defect's site, and two Ge have formed a bond of 2.78 Å.", "Another form of this crystal is 5 meV per atom lower, so this one may be unstable to a distortion that this supercell can't hold.", "The functionals r²SCAN, HSE06 and DD-RSH-CAM agree that this defect can turn positive (a donor level) or negative (an acceptor level), but not on its charges: in r²SCAN it is stable at a charge of +1, 0 and −1; in HSE06 and DD-RSH-CAM at +1 and −1. A level counts here however deep it is, and needn't dope the crystal. Further charges may be stable in HSE06 and DD-RSH-CAM. The one level that can be compared is (+1/−1): HSE06 and DD-RSH-CAM put it 65% and 67% of the way up their gaps, and differ by 2% of the gap. These results aren't independent: each hybrid starts from r²SCAN's structures and spins and tries no other charge, and r²SCAN takes HSE06's band edges.", "Across a series of dopants on Si's site in this crystal, r²SCAN, HSE06 and DD-RSH-CAM mostly agree on the trend of the levels that all three give as values. Among 7 dopants, 18 pairs of those levels have the same charges and lie at least 5% of the gap apart in some functional, and all three put 15 of these pairs in the same order. That leaves out any level that one of them doesn't settle, on which they may agree less. On whether a dopant can turn positive, negative, both or neither anywhere in the gap, they agree for 11 of the 14 whose stable charges all three give.", "The remaining notes are on the crystal's structure and ground state.", "At its size, the gap in r²SCAN is typically 20 to 40% too narrow, by our tests, and can be under half the real one."]}, "run_times": {"this_property": ["Our DFT code, r²SCAN single point (2 atoms, 6×6×6 k-mesh): 2 s on 4 vCPUs (AMD EPYC 9R05).", "Our DFT code, HSE06 single point with band energies (2 atoms, 7×7×7 k-mesh, bands at 3 k-points): 6 s on 16 vCPUs (AMD EPYC).", "Our DFT code, r²SCAN single point with band energies (2 atoms, 432 k-points, bands at 4 k-points): 3 s on 4 vCPUs (Intel Xeon 6975P-C).", "Our DFT code, r²SCAN DFPT Γ-point phonons, permittivity and Born charges with their ground state (2 atoms, 7×7×7 k-mesh, 10×10×10 k-mesh for the density and further k-points of its own for the field's response): 12 s on 4 vCPUs (Intel Xeon 6975P-C).", "pydefect, finite-size charge corrections, 48 runs: 1 to 4 s each on 4 vCPUs, summing to 1.8 min.", "Its runs, timed or not, include those on the perfect crystal, and the semilocal search for the defect's structures."]}}